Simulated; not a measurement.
{"formula": "TiNbVSn", "space_group": "F-43m", "property": "plasma frequency and Fermi velocity", "method": {"name": "r²SCAN", "program": "The DFT code and BoltzTraP2 26.3.1", "known_error": "In our tests on 28 metals, its plasma frequencies missed the measured ones by 13% in the median and were mostly too high, most of all in the magnets Fe and FeSn, at 1.7 and 2.6 times the measured."}, "notes": ["BoltzTraP2 interpolated the bands from 1661 irreducible k-points. The sums over the Fermi surface are at 300 K, without spin–orbit coupling. The plasma frequency is Drude's, unscreened. All electrons are taken to have one mean free path λ, which isn't calculated. Correlations that make electrons heavier are left out.", "These are the figures of the magnetic order that is given, and can change much with that order.", "The remaining notes are on the crystal's structure and ground state.", "r²SCAN can give a metal moments that are too large, or that the real one lacks, and can choose the wrong order."], "caution": "Some of these results are doubtful; see the notes after them.", "structure": {"cell": {"a": 6.521}, "sites": [["Ti", "4a", 0, 0, 0], ["Nb", "4c", 0.25, 0.25, 0.25], ["V", "4b", 0.5, 0.5, 0.5], ["Sn", "4d", 0.75, 0.75, 0.75]], "relaxed_in": "r²SCAN", "starting_structure": "a calculated one from the Alexandria database"}, "values": {"plasma_frequency_eV": 0.52, "rms_fermi_velocity_1e5_m_per_s": 2.07, "resistivity_times_mean_free_path_1e-16_ohm_m2": 419, "spin_polarisation_of_current_percent": 68}, "ground_state": {"method": "r²SCAN", "program": "dft", "energy_above_hull_meV_per_atom": 42, "magnetic_order": "ferrimagnetic"}, "notes_on_the_results": {"notes": ["The mean plasma frequency is 0.48 eV for the spin of the positive moments and 0.21 eV for the spin of the negative moments, which add in squares. In these sums the two spins have 0.03 and 0.01 states per eV and atom, with root-mean-square velocities of 2.14 and 1.81 × 10⁵ m/s. With one relaxation time, the current's spin polarisation is 68%, in favour of the spin of the positive moments.", "In this method it has few carriers, whose number rests on a slight overlap of the bands, so these figures are only rough."]}, "run_times": {"this_property": ["r²SCAN single point with band energies, 7 runs (4 atoms, 8×8×8 k-mesh, spin-polarised): from 11 s (bands at 45 k-points) to 25 s (bands at 320 k-points) on 4 vCPUs (AMD EPYC), summing to 2.3 min.", "r²SCAN single point with band energies, 2 runs (4 atoms, 8×8×8 k-mesh, spin-polarised): 15 s (bands at 624 k-points) and 26 s (bands at 1,661 k-points) on 16 vCPUs (AMD EPYC).", "BoltzTraP2, band interpolation and Boltzmann transport, 5 runs (4 atoms, 4 bands): from 3 s (45 irreducible k-points) to 39 s (1,661 irreducible k-points) on 4 vCPUs (AMD EPYC), summing to 59 s.", "Together these used 24 vCPU-minutes."]}}